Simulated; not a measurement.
{"formula": "CaC6", "space_group": "R-3m", "property": "electron–phonon coupling and superconductivity", "method": {"name": "Harmonic phonons and their coupling to the electrons by linear response in r²SCAN, without spin–orbit coupling, and then the isotropic Eliashberg equations, with an assumed μ* of 0.13, the conventional value (arXiv:cond-mat/9604124), which we take at the phonons' root mean square energy", "program": "dft", "known_error": "In our tests on 39 superconductors it gave 0.3 to 5.5 times the measured transition temperature, and typically 1.3 times, on 20 its λ was typically 1.5 times the value inferred from experiment, and a few metals that hardly superconduct, or don't, got transitions of up to 12 K."}, "notes": ["The mesh of phonons stands for a supercell 13 Å wide. The electrons' smearing of 0.4 eV, with which the phonons were calculated, can hide a weak charge-density wave. For the sums over the Fermi surface, the phonons and their coupling were interpolated onto a much denser mesh.", "Our own script gets the gap at 0 K, which is Δ and not 2Δ, from the isotropic transition by Mitrović's fit, the coherence length from that gap, and the penetration depth from λ and the plasma energy, as means over directions for a crystal without defects."], "caution": "Some of these results are doubtful; see the notes after them.", "values": {"electron_phonon_coupling_lambda": 0.85, "lambda_by_the_element_that_moves": {"Ca": 0.36, "C": 0.49}, "three_lowest_branches_share_of_lambda_percent": 47, "most_strongly_coupled_share_of_the_zone_that_gives_half_of_lambda_percent": 42, "superconducting_temperature_K": 13, "superconducting_temperature_at_other_mu_star_K": {"0.10": 17, "0.16": 9.9}, "superconducting_temperature_anisotropic_K": 15, "superconducting_temperature_by_mcmillans_formula_K": 16, "superconducting_temperature_by_allen_and_dynes_formula_K": 17, "superconducting_gap_meV": 2.1, "gap_spread_percent": 62, "london_penetration_depth_nm": 44, "coherence_length_nm": 47, "sommerfeld_coefficient_with_phonon_enhancement_mJ_per_K2_per_mol_of_formula_units": 6.1, "states_of_both_spins_at_fermi_level_per_eV_per_atom": 0.2, "plasma_energy_eV": 6.1, "root_mean_square_fermi_speed_1e6_m_per_s": 0.86, "coupling_weighted_logarithmic_mean_phonon_energy_meV": 32, "coupling_weighted_root_mean_square_phonon_energy_meV": 73, "lambda_times_mean_square_phonon_energy_meV2": 4600, "phonon_energy_below_which_half_of_lambda_lies_meV": 35, "highest_phonon_energy_meV": 190}, "measured": ["Measured: electron–phonon coupling constant 0.6 (by McMillan's formula, McMillan formula).", "Measured: electron–phonon coupling constant 0.7 (specific heat).", "Measured: superconducting temperature 11.5 K (first stage).", "Measured: superconducting temperature 11.5 K."], "structure": {"cell": {"a": 4.329, "c": 13.371}, "sites": [["Ca", "3a", 0, 0, 0], ["C", "18g", 0.3332, 0, 0.5]], "relaxed_in": "r²SCAN", "starting_structure": "a calculated one from the Materials Cloud three-dimensional crystals database, as copied in the data set Massive Atomic Diversity"}, "ground_state": {"method": "r²SCAN", "program": "dft", "energy_above_hull_meV_per_atom": 37, "magnetic_order": "none"}, "notes_on_the_results": {"notes": ["The anisotropic transition temperature is from equations that let the gap vary over the Fermi surface, and follow the density of states away from the Fermi level. At a quarter of that temperature, the middle 90% of the states at the Fermi level have gaps of 1.77 to 3.14 meV, a spread of 62% of their mean.", "With an eighth of the points on the mesh for the Fermi surface, λ comes out 1% lower, and the transition 0.3 K lower. The full mesh's density of states is within 3% of the converged one. The phonons' own mesh wasn't refined. The phonons were calculated directly at none of the wavevectors that would double the primitive cell, so an instability there could be missed."]}, "run_times": {"this_property": ["r²SCAN single point, 2 runs (7 atoms): 2 s (162 k-points) and 7 s (1,600 k-points) on 4 vCPUs (Intel Xeon).", "r²SCAN relaxation (7 atoms, 675 k-points, 4 steps): 10 s on 16 vCPUs (AMD EPYC).", "r²SCAN DFPT electron–phonon coupling with its ground state, Boltzmann resistivity and Eliashberg equations (7 atoms, 675 k-points, 25-point q-mesh, 5,400-point fine k- and q-mesh): 29 min on 60 vCPUs (AMD EPYC).", "Together these used 29 vCPU-hours."]}}